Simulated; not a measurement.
{"formula": "NdZn11", "space_group": "I4_1/amd", "property": "vacancy", "of": {"defect": "Zn vacancy", "site": ["Zn", "8d", 0, 0, 0.5], "charge": 0}, "method": {"name": "r²SCAN supercell, relaxed in a fixed cell", "program": "our DFT code", "known_error": "In 25 pure metals the vacancy's energy was 0.3 eV from the measured one on average and up to 1.1 eV off; no alloy or metallic compound was checked, and of magnetic compounds only two oxides, whose O vacancies were 0.3 and 0.9 eV too high."}, "notes": ["It is in a supercell of 72 atoms that repeats every 10.5 Å.", "Its cell was run without spin, so no moment was looked for.", "The 4f electrons of Nd are held in the core, so their moments are left out, and their number can't change beside a vacancy.", "In the compound the chemical potential of Zn is at most its element's, and wherever it is lower, the vacancy costs less by as much.", "An element's sites are numbered in the order in which the structure lists them.", "The remaining notes are on the crystal's structure and ground state.", "Nd is calculated as trivalent, with its 4f electrons held in the core, so their moment and levels are left out. Its PAW file is pslibrary's, regenerated with an added f projector that was set by agreement with VASP."], "caution": "The crystal's structure or ground state is in some doubt; see the notes after the results.", "values": {"formation_energy_with_its_atom_put_in_its_element_eV": 0.52, "the_same_with_no_atom_moved_eV": 0.79, "element_as": "hcp Zn (space group P6_3/mmc)", "change_of_net_moment_without_4f_moments_muB": null}, "structure": {"origin_choice": 2, "cell": {"a": 10.49, "c": 6.749}, "sites": [["Nd", "4a", 0, 0.75, 0.125], ["Zn", "4b", 0, 0.25, 0.375], ["Zn", "8d", 0, 0, 0.5], ["Zn", "32i", 0.1223, 0.0441, 0.1787]], "relaxed_in": "r²SCAN", "starting_structure": "a measured one from the Crystallography Open Database"}, "ground_state": {"method": "r²SCAN", "program": "our DFT code", "energy_above_hull_meV_per_atom": 0, "magnetic_order_without_4f_moments": "none"}, "notes_on_the_results": {"notes": ["Of the sites that DFT relaxed, the cheapest is Zn2. The energy with no atom moved is rough, since it adds the gain by relaxing as found on the relaxation's coarser k-points.", "Relaxing moves the nearest atoms: 10 Zn by 0.11 Å inwards on average.", "The final run's finer k-points lowered the vacancy's energy by 0.10 eV, which is included. A learned potential (PET-OMat) gave DFT its first guesses, and found no other low minimum by pushing the atoms around this vacancy. Also relaxed: Zn1, 0.14 eV higher (its largest move is Zn's 0.11 Å); Zn3, 0.16 eV higher (its largest move is Zn's 0.11 Å). Part of that comparison is only on the relaxation's coarser k-points.", "The remaining notes are on the crystal's structure and ground state.", "Learned potentials relaxed some other structures of this formula and put them higher, and DFT didn't calculate them, so one may still be lower."]}, "run_times": {"this_property": ["The learned potential PET-OMat, relaxations of a supercell with a vacancy (71 atoms, 3 defect positions): 53 s on 16 vCPUs (AMD EPYC).", "Our DFT code, r²SCAN relaxation in a fixed cell, 4 runs (16 k-points, 4 steps): from 34 s to 78 s (both of those: 71 atoms) on 16 vCPUs (AMD EPYC), summing to 3.1 min.", "Our DFT code, r²SCAN single point, 6 runs: from 22 s (71 atoms, 16 k-points) to 2.4 min (71 atoms, 147 k-points) on 16 vCPUs (AMD EPYC), summing to 7.8 min.", "Our DFT code, r²SCAN single point (24 atoms, 48 k-points): 17 s on 4 vCPUs (AMD EPYC).", "Together these used 3.1 vCPU-hours.", "Its runs, timed or not, include those on the perfect crystal, but not any shared ones behind its element's energy."]}}